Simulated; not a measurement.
{"film": "TiN", "face": "TiN(100)", "precursor": "TiF4", "co_reactants": ["N2H4"], "about": "A calculated cycle of thermal atomic layer deposition (ALD), in growth on one face of the film itself, so it says nothing of nucleation on another material. Its values are calculated, and use a measurement only where they say so. The precursor and the process may never have been tried, and volatility wasn't calculated. * marks an adsorbed species, (g) a gas and (s) a solid. Formulas show which atoms are joined, and no multiple bonds.", "caveat": "In rev-vdW-DF2's tests of this slab with Cl, CO and an adatom, a finer k-mesh than the energies' moved an energy of adsorption by up to 0.03 eV (1.4%), a wider cell (where the site was the same) by 0.010 eV (0.5%), and more held layers by 0.12 eV (6.2%), where the percentages are of those energies' mean size. Its low work function can bring the program's warning of density in the vacuum, but 7.5 Å more vacuum moved the energies of NH₃, NH₂ and Br by under 0.001 eV (0.1% of their binding). Vibrations are taken on a rigid slab, so by the reduced mass the stretch of a bond to one of its N, other than H's, can be a quarter or more too low.", "series": ["Thermal ALD on TiN(100) with N2H4, in which the metal's precursor changes", "Thermal ALD on TiN(100) from TiF4, in which the co-reactant changes", "Thermal ALD from TiF4 and N2H4, in which the film or its face changes"], "conditions": "TiF4 at 10 Pa for 2 s, then N2H4 at 100 Pa for 10 s, each followed by 5 s in vacuum.", "method": {"slab": "The slab was cut from the crystal at rev-vdW-DF2's lattice (a = 4.230 Å), and is 6.4 Å thick, with its lowest 50% of atoms held and N and Ti outermost. In rev-vdW-DF2 it had the lowest surface energy of 6 endings with the film's own formula, of 6 low-index faces that aren't polar, each in its smallest cell.", "dft": "Plane-wave PAW DFT in our DFT code. Each adsorbed fragment and each step was calculated alone on a slab about 11 to 14 Å wide. Learned potentials proposed poses and paths, and rev-vdW-DF2 gave the structures and the adsorbates' harmonic vibrations. r²SCAN+rVV10, optB88-vdW and RPBE are single points on those. optB88-vdW is close kin to rev-vdW-DF2, so their agreement shows little. RPBE has no dispersion, and can leave a molecule unbound on those structures, which acts as a false barrier to its landing, so its kinetics means little for bulky precursors.", "network": "The steps were listed by rule: the loss of each ligand, the scissions of small fragments, chosen transfers of H and of ligands, and the ways to volatile products. A step outside that list may be faster. A metal complex or silane that any of our cycles doses is taken only in the pose in which it lands, even where a step makes it on the face. Some have a form that is lower by 0.2 to about 2 eV, so such a step can be far too slow. On a nitride the metal can also take one NH3, or a fragment of it, which may have fewer H as ligands leave. It keeps that while its other ligands leave in one assumed order. The metal and its N then join a nitride as at a kink, bare or with one adsorbed O, or in the further run with one halogen, and nitrides can grow in every run. No N bridges two adsorbed metal atoms, and the slab's own N can be bonded to, but leaves only by way of the solid. An amine or a hydrazine gives the metal N only by breaking on the face. For crowding, species with only N, H and the metal count as a co-reactant's, whichever reactant brought their N.", "rates": "Harmonic transition-state theory, on the adsorbates' own modes less a saddle's lowest, with those under 50 cm⁻¹ raised to that, and ideal gases with their full entropy. There's no tunnelling, and equivalent paths count once. Diffusion and a molecule's landing in its adsorbed state are assumed to have no barrier. An atom joins or leaves a solid, with no barrier, as a bare adatom. On a flat face a lone one usually lies well above the solid, so the last ligand may leave more easily at a real step or island. A metal atom can also do so with one of the face's O, as at a kink, and in a further run with one halogen. Either can give etching, which may or may not be real. Where DFT's layers of a compound film's own elements, or of Al or Zn, gather into islands, atoms also pass straight between those and the solids, which can speed etching as well as growth, though a step's values are a lone adatom's. Other atoms first have to leave theirs.", "simulation": "Our own mean-field rate equations, with 15 sites a nm² and nothing fitted to measurements, ran from the clean face for up to 100 cycles. Residues can go on building up for thousands, so even a growth that isn't marked as still changing may later fall, or stop. By-products never return, one with a metal, Si or B but no C or H leaves no faster than its vapour pressure in that functional allows (where it isn't also a reactant, and the calculated solids and 100 Pa of O2 can make it up; RPBE's is often many powers of ten above the others', and can give false etching), and the face keeps its structure. In a cycle, residues stay on top and block the face, and a solid that their chemical potentials favour is only noted. The precursor was also run by itself, on the steps that all its cycles on this face share, and once more with its metal's carbides, nitrides, oxides and phosphides free to grow and one atomic layer of the film within reach. Any carbon of its own can also become graphite, with no barrier, in a third such run, and in no other. In those three its own O, and its N except on a nitride, are crowded as its other fragments are. No other solid has a surface of its own, so the model can miss the growth of an oxide that ends a real window. The cycles ended sooner only where they repeated exactly, or were very slow to integrate. Any others are marked as still changing if their deposit varied by over 5% plus 0.005 atoms a nm² in the last 30, unless they swing. A swing's mean can depend on the time steps. The metal and each calculated compound of the film's two elements can grow, with no barrier to nucleation or to mixing, though a bare metal atom reaches a compound only through its pure solid, and one atomic layer of the earlier film can react in each cycle, or in the whole of a reactant's run by itself. Many windows rest on that depth. Bare foreign adatoms that are under 1e-20 a site name no solid, unless the face also holds islands of them, or bare carbon chains.", "crowding": "A fragment's binding weakens as in DFT's layers of it, or of one with the same two or more atoms other than H, and steeply beyond the densest, which a small cell can make too sharp for a large ligand. Any other, and NH3, is raised by the layer's spreading pressure times its van der Waals footprint, and if it's volatile by at most its binding. Any attraction in DFT's layers is left out, unless single atoms gather into islands. A gas with a calculated vapour pressure counts as volatile above 1e-4 Pa, a sharp switch that can itself start or stop the growth. Only this cycle's own layers lend their curves, so another cycle on this face may crowd the same fragment differently. A molecule that may lie on top of the layer takes almost no room, so one that evaporates slowly can pile up past a layer. A metal complex's saddle is raised as its reactants are, and any other by the mean of its two sides. There are no hydrogen bonds between unlike species, so NH3 and H2O are hindered too much. In 5678 of our rev-vdW-DF2 calculations of a fragment or a saddle in a layer of another, made after this rule was chosen, the mean rise was 0.52 eV, and 0.80 eV by this rule, whose mean error was 0.50 eV (77% of the rises' mean size). 40% of those layers were of O, CO, Cl or F, and 75% on pure metals. A full layer can jam, since a step's products need their whole size in it, which can give a false lack of growth. Growth can be very sensitive to those sizes: making one residue 7% smaller cut one cycle's a hundredfold, and giving fragments that differ only in H their own sizes, in place of one, moved some onsets by over 200 K, in several functionals alike. The model also assumes that H crowds only H, that bare metal atoms crowd only each other, that a co-reactant's own O, N, halogen, Si, B, Al or Zn species crowd only each other (but for O beside a halide or oxide precursor), and that all the rest crowd each other. In DFT's layers those groups do crowd each other. The assumption stands in for a real layer's defects and for reactions on top of it, so the groups' amounts can add up to more than a real face holds. One further run has a single group."}, "checks_against_measurements": ["This model missed our pass mark against published processes (70% of each outcome right, and temperatures within 50 K, better than guessing their median and 75% in order). So did an earlier version, whose cases guided its changes. It ran at its own doses, on flat faces, and is fitted to no case, but wasn't built blind to any. Growth counted, self-limited or not, at any temperature that the paper tried, unless one foreign solid stayed favoured. The figures are rev-vdW-DF2's. Its new cases are too few for a pass. Of 6 processes that grew the metal, it grew it in 3, but all of those are just old cases with one more dose. In 6 that grew an oxide or a nitride, it grew no metal, but nothing else either. For 7 precursors, its temperatures of decomposition were a mean 219 K from the published ones (42% of the absolute temperature; +162 K with its sign), or 120 K (23%; +40 K) if their carbon can become graphite, against 85 K for guessing their median. Many of the published ones are only upper bounds, and one is disputed. On the old cases, which are no test of the changes, it grew the metal in 19 of the 24 that did (RPBE in 4, and rev-vdW-DF2 in 2 if every adsorbate crowds every other), and wrongly in 3 of the 11 that didn't. It was off by 78 K (16%; +58 K) in 18 lowest reported temperatures of growth, against 47 K for guessing, and by 267 K (50%; +255 K) in 8 of decomposition, or 126 K (24%; +37 K) with graphite, against 86 K. Temperatures outside 50 to 650 °C count as those ends, and without graphite 9 of the 15 precursors didn't decompose below 650 °C. Most of the processes that grew the metal burn the ligands of Ru, Rh or Ir, and none confirms the model's growth from a chloride, or of a silicide or an aluminide.", "The model also missed our pass mark on published processes for Co, Cu, Ni, Pt, W and four nitrides, with no silicide or aluminide among them. They were listed beforehand, but the model was then changed after runs on closely related cycles, and a few weren't calculated. In rev-vdW-DF2 it grew the metal in 13 of 15 that did (7 if every adsorbate crowds every other, and 4 in RPBE), though two of those were only a Cu precursor's own decomposition. The count stayed at 13 until more of nitrogen's steps were added, which made it 14, but that came after these results had been seen, so the gain is no test. It grew the metal in just 2 of 12 more that had been set aside as poorer tests. It grew a conducting nitride in 2 of 10 that did, and only from 450 °C. Of 28 that gave an oxide, another nitride or nothing, it wrongly grew the conductor in 11 (4 with that crowding), and nothing in 14. With O₂ or O₃ as the only co-reactant, all 12 processes of Co, Cu, Ni and W really gave oxides, but it gave the metal in 7. It was off by a mean 122 K (23% of the absolute temperature; +89 K with its sign) in 11 lowest reported temperatures of growth, most of all on the nitrides, against 79 K for guessing their median. In 11 temperatures of decomposition, many only bounds and none on Cu or Ni, it was off by 264 K (51%; +264 K), or 135 K (26%; +84 K) with graphite, against 66 K. Those figures count as 650 °C the 2 that didn't grow below that, and the 7 that didn't decompose (1 with graphite).", "Against the tabulated enthalpies of 26 whole reactions of 12 precursors (halides, carbonyls and RuO₄), for each molecule of precursor, the mean absolute error was 1.57 eV (47% of the mean size) in rev-vdW-DF2, 1.59 (47%) in r²SCAN+rVV10, 1.94 (57%) in optB88-vdW and 1.76 (52%) in RPBE. Every one was too far uphill in every method, so the methods' spread doesn't show this error. VASP repeated three of them in all but RPBE, and was a further 0.05 to 0.36 eV uphill (2% to 13% of the error). In rev-vdW-DF2, 93 differences between them of over 0.3 eV (5.1 on average) were 15% off, and 95% had the right sign. So rev-vdW-DF2 missed our pass mark (0.5 eV and 15%). For 3 that burn two precursors' ligands, the mean absolute error was 5.53 eV (8.9% of the mean size) in rev-vdW-DF2, 4.46 (7.1%) in r²SCAN+rVV10, 5.67 (9.1%) in optB88-vdW and 4.88 (7.8%) in RPBE. So rev-vdW-DF2 missed our pass mark (the same).", "Against 15 barriers of small molecules on Ru, Rh, Ir and NiAl, derived from measurements (three are those of functionals that match molecular beams, one of them RPBE), the mean absolute error was 0.41 eV (46% of the mean size) in rev-vdW-DF2, 0.50 (55%) in r²SCAN+rVV10, 0.35 (39%) in optB88-vdW and 0.16 (18%) in RPBE. On average rev-vdW-DF2 put the 7 from the gas 0.56 eV (77%) too low, the 5 splittings on the surface 0.29 eV (31%) too low and the 3 recombinations 0.28 eV (22%) too high. In rev-vdW-DF2, 29 differences between them of over 0.2 eV (0.87 on average) were 58% off, and 86% had the right sign. So rev-vdW-DF2 missed our pass mark (0.2 eV and 25%, with differences under 50% off and 85% right in sign). RPBE met it. Trends between faces are barely tested. No measured case had a halogen, a precursor or a large ligand, or was on Mo or a silicide.", "Against 9 binding energies of H, O and small molecules on Ru, Rh and Ir, derived from measurements, the mean absolute error was 0.33 eV (29% of the mean size) in rev-vdW-DF2, 0.49 (43%) in r²SCAN+rVV10, 0.33 (29%) in optB88-vdW and 0.29 (25%) in RPBE. In rev-vdW-DF2, all of them were too strong. RPBE's error is mostly that of NH₃ and two alkanes, which it binds too weakly or not at all. In rev-vdW-DF2, 7 differences between them of over 0.2 eV (0.61 on average) were 25% off, and 100% had the right sign. So rev-vdW-DF2 missed our pass mark (0.2 eV and 25%, with differences under 50% off and 85% right in sign). Trends between faces are barely tested. No measured case had a halogen, a precursor or a large ligand, or was on Mo or a compound."], "this_network": {"fragments": 59, "steps": {"with a saddle": 116, "with no saddle on their lowest proposed path": 4, "with an estimated top": 8, "dropped, since a fragment of theirs falls apart by itself": 3}, "layers": 7}, "how_steps_are_given": "Each functional's list is the reaction energy and the barrier (electronic, in eV), and log10 of the rate constant per second at 200, 300 and 400 °C. All are for the bare face, and count from reactants that lie apart, so crowding changes them. A rate is the constant times each reactant's coverage, and a landing's is for one site at its dose's pressure. The bonds and the prefactor are rev-vdW-DF2's, and the prefactor goes with the electronic barrier at 300 °C. The lists of fastest steps rank only scissions, chosen transfers and desorption, and not additions or most other reverse steps, which may be faster.", "cycle": {"simulation": "rev-vdW-DF2's at 400 °C", "outcome": "no growth of TiN", "route": "A closed route for one unit of film, which doesn't run at any useful rate. It's pieced together from the commonest steps in any of that simulation's cycles, with a preference for taking up a co-reactant and for ordinary by-products.", "net": {"reaction": "TiF4(g) + N2H4(g) → TiN(s) + 1/2 N2(g) + 4 HF(g)", "electronic energy, and free energy at 200, 300 and 400 °C with each gas at 1 bar, in eV": {"rev-vdW-DF2": [1.67, -0.02, -0.32, -0.64], "r²SCAN+rVV10": [1.81, 0.12, -0.18, -0.49], "optB88-vdW": [1.78, 0.09, -0.21, -0.53], "RPBE": [2.25, 0.56, 0.25, -0.06]}, "agreement": "The functionals disagree on the sign at 300 °C, where they differ by up to 0.57 eV, or 238% of its mean size."}, "doses": [{"dose": "TiF4", "sum": "TiF4(g) → TiF4*", "steps": [{"step": "TiF4(g) → TiF4*", "rev-vdW-DF2": [-3.03, 0.0, 3.9, 3.8, 3.8], "r²SCAN+rVV10": [-3.67, 0.0, 3.9, 3.8, 3.8], "optB88-vdW": [-3.25, 0.0, 3.9, 3.8, 3.8], "RPBE": [-1.63, 0.0, 3.9, 3.8, 3.8]}]}, {"dose": "N2H4", "sum": "TiF4* + N2H4(g) → TiN(s) + 1/2 N2(g) + 4 HF(g)", "steps": [{"step": "N2H4(g) → N2H4*", "rev-vdW-DF2": [-1.09, 0.0, 5.2, 5.1, 5.1], "r²SCAN+rVV10": [-1.19, 0.0, 5.2, 5.1, 5.1], "optB88-vdW": [-1.13, 0.0, 5.2, 5.1, 5.1], "RPBE": [-0.27, 0.0, 3.2, 2.9, 2.8]}, {"step": "N2H4* → NH2NH* + H*", "times": "1/2", "rev-vdW-DF2": [0.39, 0.71, 6.4, 7.4, 8.2], "r²SCAN+rVV10": [0.16, 0.67, 6.7, 7.7, 8.4], "optB88-vdW": [0.26, 0.73, 6.1, 7.2, 8.0], "RPBE": [0.3, 0.76, 5.8, 7.0, 7.8], "bonds_at_the_saddle": "N–H 1.45 Å", "log10_prefactor": 13.6}, {"step": "N2H4* → 2 NH2*", "times": "1/2", "rev-vdW-DF2": [-1.46, 0.41, 9.9, 10.5, 10.9], "r²SCAN+rVV10": [-1.8, 0.47, 9.2, 10.0, 10.5], "optB88-vdW": [-1.63, 0.35, 10.5, 11.0, 11.4], "RPBE": [-1.76, 0.4, 10.0, 10.6, 11.0], "bonds_at_the_saddle": "N–N 1.79 Å", "log10_prefactor": 14.1}, {"step": "TiF4* + NH2* → Ti(NH2)F4*", "rev-vdW-DF2": [-0.5, 0.74, 4.4, 5.8, 6.8], "r²SCAN+rVV10": [-0.53, 0.83, 3.4, 5.0, 6.1], "optB88-vdW": [-0.46, 0.78, 4.0, 5.4, 6.5], "RPBE": [-0.49, 0.74, 4.3, 5.7, 6.7], "bonds_at_the_saddle": "Ti–N 3.01 Å", "log10_prefactor": 12.3}, {"step": "Ti(NH2)F4* → Ti(NH)F4* + H*", "rev-vdW-DF2": [0.85, 1.28, 0.5, 2.7, 4.2], "r²SCAN+rVV10": [0.69, 1.32, 0.2, 2.4, 3.9], "optB88-vdW": [0.75, 1.34, -0.1, 2.2, 3.7], "RPBE": [0.79, 1.38, -0.5, 1.8, 3.5], "bonds_at_the_saddle": "N–H 1.41 Å", "log10_prefactor": 13.9}, {"step": "Ti(NH)F4* → Ti(NH)F3* + F*", "rev-vdW-DF2": [0.0, 1.2, 0.2, 2.4, 4.0], "r²SCAN+rVV10": [0.0, 1.33, -1.3, 1.2, 3.0], "optB88-vdW": [-0.02, 1.2, 0.1, 2.4, 3.9], "RPBE": [0.04, 1.14, 0.8, 3.0, 4.4], "bonds_at_the_saddle": "Ti–F 3.63 Å", "log10_prefactor": 12.9}, {"step": "Ti(NH)F3* → Ti(NH)F2* + F*", "rev-vdW-DF2": [0.83, 1.61, -3.3, -0.4, 1.8], "r²SCAN+rVV10": [1.0, 1.81, -5.5, -2.1, 0.3], "optB88-vdW": [0.84, 1.62, -3.4, -0.4, 1.7], "RPBE": [0.44, 1.34, -0.5, 2.0, 3.8], "bonds_at_the_saddle": "Ti–F 3.52 Å", "log10_prefactor": 13.8}, {"step": "Ti(NH)F2* → Ti(NH)F* + F*", "rev-vdW-DF2": [0.88, 1.75, -5.9, -2.7, -0.4], "r²SCAN+rVV10": [0.77, 1.86, -7.0, -3.6, -1.2], "optB88-vdW": [0.81, 1.75, -5.9, -2.6, -0.4], "RPBE": [0.94, 1.66, -4.9, -1.9, 0.3], "bonds_at_the_saddle": "Ti–F 3.50 Å", "log10_prefactor": 12.8}, {"step": "Ti(NH)F* → TiNF* + H*", "rev-vdW-DF2": [1.06, 1.06, 2.9, 4.6, 5.8], "r²SCAN+rVV10": [0.92, 1.02, 2.9, 4.6, 5.8], "optB88-vdW": [0.94, 1.03, 2.7, 4.4, 5.6], "RPBE": [0.98, 1.03, 2.7, 4.5, 5.7], "bonds_at_the_saddle": "N–H 1.46 Å", "log10_prefactor": 13.9}, {"step": "TiNF* → TiN* + F*", "rev-vdW-DF2": [0.97, 1.72, -5.7, -2.5, -0.3], "r²SCAN+rVV10": [1.05, 1.86, -7.2, -3.7, -1.3], "optB88-vdW": [0.97, 1.72, -5.8, -2.6, -0.3], "RPBE": [0.88, 1.72, -5.7, -2.5, -0.3], "bonds_at_the_saddle": "Ti–F 3.40 Å", "log10_prefactor": 12.6}, {"step": "NH2NH* → NHNH* + H*", "times": "1/2", "rev-vdW-DF2": [0.51, 1.06, 2.6, 4.4, 5.6], "r²SCAN+rVV10": [0.44, 1.13, 2.0, 3.8, 5.1], "optB88-vdW": [0.43, 1.13, 1.9, 3.8, 5.1], "RPBE": [0.51, 1.18, 1.5, 3.4, 4.7], "bonds_at_the_saddle": "N–H 1.39 Å", "log10_prefactor": 13.7}, {"step": "NHNH* → NHN* + H*", "times": "1/2", "rev-vdW-DF2": [0.93, 1.52, -1.9, 0.7, 2.5], "r²SCAN+rVV10": [0.83, 1.52, -2.0, 0.6, 2.5], "optB88-vdW": [0.84, 1.57, -2.5, 0.2, 2.1], "RPBE": [0.88, 1.58, -2.6, 0.1, 2.0], "bonds_at_the_saddle": "N–H 1.36 Å", "log10_prefactor": 14.0}, {"step": "NHN* → N2* + H*", "times": "1/2", "rev-vdW-DF2": [-0.43, 0.59, 8.0, 9.0, 9.7], "r²SCAN+rVV10": [-0.47, 0.68, 7.0, 8.1, 9.0], "optB88-vdW": [-0.49, 0.61, 7.8, 8.8, 9.5], "RPBE": [-0.68, 0.45, 9.4, 10.2, 10.7], "bonds_at_the_saddle": "N–H 1.10 Å", "log10_prefactor": 14.1}, {"step": "N2* → N2(g)", "times": "1/2", "rev-vdW-DF2": [0.47, 0.47, 10.4, 11.2, 11.6], "r²SCAN+rVV10": [0.54, 0.54, 9.7, 10.6, 11.1], "optB88-vdW": [0.52, 0.52, 9.9, 10.7, 11.3], "RPBE": [0.09, 0.09, 13.0, 13.1, 13.1], "log10_prefactor": 15.3}, {"step": "TiN* → TiN(s), as at a kink, with no saddle by assumption", "reaction_energy_eV": {"rev-vdW-DF2": -4.02, "r²SCAN+rVV10": -4.18, "optB88-vdW": -3.94, "RPBE": -3.71}}, {"step": "F* + H* → HF(g)", "times": "4", "note": "No minimum was found for HF*, whose pieces stand for it.", "rev-vdW-DF2": [1.38, 1.38, 0.0, 2.7, 4.5], "r²SCAN+rVV10": [1.78, 1.78, -4.1, -0.8, 1.6], "optB88-vdW": [1.58, 1.58, -2.0, 1.0, 3.1], "RPBE": [1.15, 1.15, 2.5, 4.7, 6.3], "log10_prefactor": 14.9}]}]}, "competing_reactions": {"fastest_steps_of_each_reactant_and_ligand": {"TiF4*": [{"step": "TiF4* → TiF3* + F*", "rev-vdW-DF2": [1.22, 1.99, -7.6, -3.9, -1.3], "r²SCAN+rVV10": [1.34, 2.15, -9.3, -5.3, -2.5], "optB88-vdW": [1.21, 1.98, -7.5, -3.8, -1.2], "RPBE": [0.99, 1.87, -6.3, -2.8, -0.4], "bonds_at_the_saddle": "Ti–F 3.76 Å", "log10_prefactor": 13.6}, {"step": "TiF4* + H* → TiF3* + F* + H*", "note": "No minimum was found for HF*, whose pieces stand for it.", "rev-vdW-DF2": [1.22, 2.13, -10.0, -5.9, -3.0], "r²SCAN+rVV10": [1.34, 2.53, -14.3, -9.4, -6.0], "optB88-vdW": [1.21, 2.28, -11.6, -7.2, -4.1], "RPBE": [0.99, 1.95, -8.1, -4.3, -1.6], "bonds_at_the_saddle": "Ti–F 3.72 Å, F–H 0.99 Å", "log10_prefactor": 12.9}, {"step": "TiF4* → TiF4(g)", "rev-vdW-DF2": [3.03, 3.03, -13.8, -8.3, -4.5], "r²SCAN+rVV10": [3.67, 3.67, -20.6, -13.9, -9.3], "optB88-vdW": [3.25, 3.25, -16.1, -10.2, -6.1], "RPBE": [1.63, 1.63, 1.1, 4.0, 6.0], "log10_prefactor": 18.4}], "N2H4*": [{"step": "N2H4* → 2 NH2*", "values": "as above"}, {"step": "N2H4* → N2H4(g)", "rev-vdW-DF2": [1.09, 1.09, 6.3, 8.1, 9.3], "r²SCAN+rVV10": [1.19, 1.19, 5.2, 7.2, 8.6], "optB88-vdW": [1.13, 1.13, 5.8, 7.7, 9.0], "RPBE": [0.27, 0.27, 13.0, 13.1, 13.1], "log10_prefactor": 17.7}, {"step": "N2H4* → NH2NH* + H*", "values": "as above"}]}, "the_precursor_alone": {"about": "One dose and purge of the precursor on the clean face at 400 °C, in rev-vdW-DF2's simulation.", "gases_given_off_less_taken_up_per_nm2": {"TiF4(g)": -3.5, "TiF3(g)": 0.014}, "left_on_each_nm2": {"TiF4*": 3.5}, "one_of_its_routes": "TiF4(g) → TiF4*", "steps": [{"step": "TiF4(g) → TiF4*", "values": "as above"}]}, "by_thermodynamics": {"about": "Each reactant's most favourable overall reaction by itself or with the film, whatever its rate, among the calculated solids and this network's gases, by rev-vdW-DF2's free energy at 300 °C.", "TiF4": "none", "N2H4": {"reaction": "N2H4(g) → 2 H2(g) + N2(g)", "electronic energy, and free energy at 200, 300 and 400 °C with each gas at 1 bar, in eV": {"rev-vdW-DF2": [-0.21, -1.88, -2.13, -2.38], "r²SCAN+rVV10": [-0.06, -1.73, -1.98, -2.23], "optB88-vdW": [-0.34, -2.0, -2.25, -2.51], "RPBE": [-0.4, -2.07, -2.32, -2.57]}, "agreement": "The functionals agree on the sign at 300 °C, where they differ by up to 0.34 eV, or 16% of its mean size."}}, "decomposition_in_the_gas": {"method": "Single points in Gaussian bases in our DFT code, on PBE0-D3(BJ) structures, for the single steps that a search with the learned potential OrbMol-v2 found likeliest. Saddles have transition-state theory's rates, and bonds that break without one a ceiling, from rejoining at every collision. The rates are for 10 Pa of the vapour in 100 Pa of N2, and are forward ones alone, so less is lost where the products rejoin. Surfaces, chains and routes of several steps aren't counted, and can be far faster. Against 5 measured rates of silanes' and aluminium alkyls' eliminations at high pressure, the rates were off by a mean factor of 18.1 in ωB97M-V, 19.8 in PBE0-D3(BJ) and 86.0 in r²SCAN-D4. As free-energy barriers, in ωB97M-V, 8 differences between them of over 0.2 eV (0.68 on average) were 29% off, and 100% had the right sign. So ωB97M-V missed our pass mark (tenfold, with differences under 50% off and 85% right in sign). No transition metal's rate was checked, nor the slowing at low pressure. These rates aren't in the simulation.", "TiF4": {"fastest_at_400_°C": "TiF4 → TiF3 + F", "log10 of a ceiling on the calculated channels' forward rate per second at 200, 300 and 400 °C": {"ωB97M-V": [-42.3, -32.2, -25.2], "PBE0-D3(BJ)": [-42.5, -32.3, -25.3], "r²SCAN-D4": [-46.8, -35.9, -28.3], "ωB97M(2)": [-43.5, -33.2, -26.0], "CCSD(T)": [-43.4, -33.1, -26.0]}}, "N2H4": {"fastest_at_400_°C": "N2H4 → 2 NH2", "doubts": ["The total lacks N2H4 → NHNH + H2, which has no rate but may be faster."], "log10 of a ceiling on the calculated channels' forward rate per second at 200, 300 and 400 °C": {"ωB97M-V": [-16.7, -11.6, -8.0], "PBE0-D3(BJ)": [-16.1, -11.1, -7.6], "r²SCAN-D4": [-13.5, -9.0, -5.9], "ωB97M(2)": [-16.8, -11.7, -8.1], "CCSD(T)": [-15.6, -10.7, -7.3]}}}}, "simulated_growth": {"about": "Simulated every 25 °C. Growth is the metal's atoms a nm² in the last cycle, and counts from 0.15. It's unlimited, as in chemical vapour deposition, if it's over 30 or if a dose of the precursor by itself still deposits over a quarter as much after 200 to 1,900 s of it, on the shared steps, which lack any traps or routes that this cycle's add. That deposit may then still be changing, by tenfold or more. What one reactant deposits otherwise is named at about that share, and etching is a net loss of the metal. Such rates assume an endless supply of gas. Self-limited growth needn't be saturated, since the cycle may clear the residues that stop a reactant by itself. A window is where growth is self-limited, the metal's share of the deposit is within 9 at.% of the film's, the precursor doesn't go on depositing with its residues, and no foreign solid is named. One is named only if it's favoured at the end of every dose (in unlimited growth, of the precursor's), among the elements and the incomplete set of compounds, nearly all binary, that were calculated. The face also has to hold over one atom a nm² of each of its foreign elements, even if only in whole ligands, so a solid may be favoured within a window too. Of several, the one that gains most for each of its atoms is named, though another may be more stable. All four functionals put every checked deposition from a halide, a carbonyl or RuO4 too far uphill, by about half of its enthalpy's mean size, so a lack of growth, or etching, may be false even where they agree.", "doubt": "On a nitride the model has only some of the states through which a real cycle may run, and the metal has to lose its halogens and organic ligands before it joins the film. That can decide the outcome, so a lack of growth may be false.", "rev-vdW-DF2": {"outcomes": {"50 to 650 °C": "no growth of TiN"}, "°C": [100, 150, 200, 250, 300, 350, 400], "Ti in a cycle": [0, 0, 0, 0, 0, 0, 0], "N in a cycle": [0, 0, 0, 0, 0, 0, 0], "Ti from the precursor alone": [0, 0, 0, 0, 0, 0, 0], "at_400_°C_where_the_cycles_give_no_growth": {"left_on_each_nm2": {"TiNF3*": 2.9, "Ti(NH)F3*": 0.29, "TiNF2*": 0.26}, "most_limiting_step": "F* + H* → HF(g), in the dose and purge of N2H4. Its barrier on the bare face is 1.38 eV. Made ten times faster both ways, it raises the growth a few cycles later from 2e-05 to 0.0001, the most of 45 tried that pile up no residue. Over the last 20 of 200 more cycles the mean growth is 0.0014 with that haste, and 2.5e-05 without."}}, "r²SCAN+rVV10": {"outcomes": {"50 to 650 °C": "no growth of TiN"}, "°C": [100, 150, 200, 250, 300, 350, 400], "Ti in a cycle": [0, 0, 0, 0, 0, 0, 0], "N in a cycle": [0, 0, 0, 0, 0, 0, 0], "Ti from the precursor alone": [0, 0, 0, 0, 0, 0, 0], "at_400_°C_where_the_cycles_give_no_growth": {"left_on_each_nm2": {"TiNF3*": 3.0, "Ti(NH)F4*": 0.37, "F*": 0.13}}}, "optB88-vdW": {"outcomes": {"50 to 650 °C": "no growth of TiN"}, "°C": [100, 150, 200, 250, 300, 350, 400], "Ti in a cycle": [0, 0, 0, 0, 0, 0, 0], "N in a cycle": [0, 0, 0, 0, 0, 0, 0], "Ti from the precursor alone": [0, 0, 0, 0, 0, 0, 0], "at_400_°C_where_the_cycles_give_no_growth": {"left_on_each_nm2": {"TiNF3*": 3.3, "TiNF2*": 0.11}, "most_limiting_step": "NH* + N* → NHN*, in the dose and purge of N2H4. Its barrier on the bare face is 1.36 eV. Made ten times faster both ways, it raises the growth a few cycles later from 6.7e-06 to 0.00011, the most of 46 tried that pile up no residue. Over the last 20 of 200 more cycles the mean growth is 0.00014 with that haste, and 1.2e-05 without."}}, "RPBE": {"outcomes": {"50 to 650 °C": "no growth of TiN"}, "°C": [100, 150, 200, 250, 300, 350, 400], "Ti in a cycle": [0, 0, 0, 0, 0, 0, 0], "N in a cycle": [0, 0, 0, 0, 0, 0, 0], "Ti from the precursor alone": [0, 0, 0, 0, 0, 0, 0], "at_400_°C_where_the_cycles_give_no_growth": {"left_on_each_nm2": {"TiNF3*": 2.6, "TiNF2*": 0.54, "NH*": 0.14}, "most_limiting_step": "F* + H* → HF(g), in the dose and purge of N2H4. Its barrier on the bare face is 1.15 eV. Made ten times faster both ways, it raises the growth a few cycles later from 1.7e-05 to 7.6e-05, the most of 3 tried that pile up no residue. Over the last 20 of 200 more cycles the mean growth is 0.0016 with that haste, and 0.00015 without."}}, "rev-vdW-DF2, if every adsorbate crowds every other": {"50 to 650 °C": "no growth of TiN"}, "rev-vdW-DF2, if a metal atom can join or leave the film with one halogen, as at a kink": {"50 to 450 °C": "no growth of TiN", "475 to 525 °C": "self-limited growth", "550 to 650 °C": "no growth of TiN"}}, "one_simulated_cycle": {"about": "Cycle 100 of rev-vdW-DF2's simulation at 400 °C, on each nm². Only the largest amounts are given.", "doses": [{"dose": "TiF4", "gases_given_off_less_taken_up": {"NH3(g)": 0.038, "TiF4(g)": -0.026, "TiF3(g)": 0.0088}, "left_after_its_purge": {"TiNF3*": 2.9, "TiNF2*": 0.29, "Ti(NH)F3*": 0.17, "TiF4*": 0.072}, "change_in_solids": {}}, {"dose": "N2H4", "gases_given_off_less_taken_up": {"NH3(g)": 7400000, "N2H4(g)": -5600000, "N2(g)": 1800000, "NHNH(g)": 11000, "H2(g)": 0.088, "TiF4(g)": 0.017, "HF(g)": 0.0085}, "left_after_its_purge": {"TiNF3*": 2.9, "Ti(NH)F3*": 0.29, "TiNF2*": 0.26}, "change_in_solids": {}}]}, "simulated_window_up_to_400_°C": {"rev-vdW-DF2": "none", "r²SCAN+rVV10": "none", "optB88-vdW": "none", "RPBE": "none", "agreement": "No functional has one.", "rev-vdW-DF2, if every adsorbate crowds every other": "none", "rev-vdW-DF2, if a metal atom can join or leave the film with one halogen, as at a kink": "none"}}